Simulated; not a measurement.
{"material": "amorphous Hf₂Si₂O₅N₂", "defect": "Ag in place of Si", "method": "These results are calculated by density functional theory, in the hybrid HSE06 unless a key names another functional. The film is modelled by 6 periodic cells, with no surface, which were chosen from 12 for a low energy, a wide gap and few dangling bonds. First the learned potential PET-MAD-S 1.6 quenched them from the melt at about 70 K/ps, with springs to keep hot anions from pairing. r²SCAN then aged each by keeping whichever of over 100 local disturbances lowered it, and r²SCAN+rVV10 relaxed it to zero stress. Plain r²SCAN then relaxed its atoms once more. Each site is a random Si atom of a cell. The film only relaxes about the defect, and isn't melted or annealed with it, so an impurity that was there during growth may be bonded otherwise. Our plane-wave PAW DFT code relaxed each charge at fixed volume and spin, first in r²SCAN (500 eV) from distorted starts and from the neighbouring charges' structures, and then in HSE06 (450 eV) from the best of those, at Γ. Spin–orbit coupling and zero-point motion are left out. Charged cells have Kumagai and Oba's correction, and vertical levels that of Gake et al., both in our own code, with the film's dielectric constants from perturbation theory in r²SCAN, at Γ in one to three of its cells.", "known_error": "In our tests, mostly on vacancies, H and main-group guests in oxides and nitrides, a site's thermodynamic level in HSE06 moved by 0.05 eV in VASP at the same structures (root mean square), by 0.2 in a cell four times as large, and by 0.2 with 60% more starts, which moved a mean of six sites by 0.1. Most hardly moved, and a few by 1 eV or more. Those starts moved HSE06's vertical levels by 0.4 eV, and formation energies in both HSE06 and r²SCAN by 0.2, apart from two sites in Si₃N₄. Where we compared them, HSE06's gaps of such cells lay from about 1.5 eV under measured ones (SiO₂ and AlN) to about 1 over (Nb₂O₅), so whether a level near an edge is in a real film's gap isn't settled.", "check_against_measurements": "We found no measured level of an identified defect in an amorphous nitride. In HSE06, eleven vertical levels in amorphous oxides were 0.9 eV from measured absorption, photoemission and detrapping energies (root mean square), which misses our bar of 0.6, though an absorption also has the attraction that these leave out. The error in a change was 1.2 eV, against 2.1 for predicting none. HSE06's thermodynamic levels in two silicate glasses failed against redox potentials in melts: under 80% of pairs were in order, and changes were worse than predicting none. A melt compensates each charge and these cells don't, and the errors follow the defect's charge, by about 1 eV for each unit.", "definitions": "A level is the Fermi level at which two relaxed charges are equal in energy, whatever barrier lies between them. A vertical level keeps the atoms of its first charge, and has no attraction between electron and hole. Each method's edges are its own highest filled and lowest empty levels of the same cell with nothing added. They can be tail states, and they and the film's own traps can lie on the miscoordinated atoms that a fast quench leaves. U is the level at which a charge gains an electron less that at which it loses one. It is given only at sites where every carrier is on or beside the defect, and the spin on the Ag changes in both steps with no bond between anions made or broken, so its mean needn't be the difference of the mean levels. A carrier counts as spread if under about half of it lies in a sphere of 15 atoms' volume. So small a cell can't hold a shallow, hydrogen-like state. A state with no unpaired electron is spin-restricted. Each method has its own state of each charge, which is the lowest that it found, except that one with a spread carrier has to be 0.7 eV lower to count, and one with a carrier trapped elsewhere 0.5 eV. Charges that weren't tried can be lower, as the film itself can trap further carriers. A bond is any contact within 0.45 Å of the covalent radii's sum that no third atom bridges at over 80°. Formation energies have the Fermi level at the method's own valence edge, and exchange atoms with fcc Ag and Si. They leave out what the glass itself gained, where undoing the defect shows a gain. If the Ag held all the change, its formal valence would be the charge plus 4. An atom's spin or share is that in its Voronoi cell.", "charges_tried": ["0", "−1", "−2", "−3"], "site": "1 of 6", "place_angstrom": [4.4, 7.53, 5.61], "bonds_of_the_Si_that_was_there_in_r2scan": "O at 1.64, O at 1.67, O at 1.68, N at 1.68 Å", "the_host_cells_atoms_by_number_of_bonds_in_r2scan": {"Hf": {"5": 2, "6": 12, "7": 4, "8": 2}, "N": {"3": 13, "4": 7}, "O": {"2": 14, "3": 32, "4": 4}, "Si": {"4": 19, "5": 1}}, "structure_before_relaxing_made_from_the_r2scan_host": {"lattice_angstrom": [[10.863, -0.011, -0.057], [-0.015, 11.334, -0.1], [-0.055, -0.101, 10.907]], "positions_angstrom": {"Hf1": [5.56, 5.99, 1.09], "Hf2": [10.49, 3.2, 0.88], "Hf3": [9.52, 10.22, 4.13], "Hf4": [1.74, 9.05, 3.22], "Hf5": [0.62, 1.36, 3.34], "Hf6": [0.44, 8.53, 8.6], "Hf7": [5.23, 2.88, 7.37], "Hf8": [8.93, 10.75, 7.78], "Hf9": [5.59, 2.89, 0.11], "Hf10": [8.07, 7.49, 9.51], "Hf11": [2.62, 6.98, -0.05], "Hf12": [9.38, 11.02, 0.49], "Hf13": [0.85, 6.94, 5.87], "Hf14": [4.26, 0.03, 8.98], "Hf15": [10.67, 5.39, 9.51], "Hf16": [6.47, 11.1, 5.69], "Hf17": [3.27, 2.99, 2.27], "Hf18": [4.59, 8.29, 8.82], "Hf19": [2.56, 3.46, 9.36], "Hf20": [7.2, 9.18, 2.26], "N21": [7.0, 2.75, 9.11], "N22": [5.1, 4.14, 2.03], "N23": [2.23, 5.58, 9.17], "N24": [4.67, 9.85, 10.13], "N25": [9.68, 6.85, 2.06], "N26": [2.04, 5.26, 6.29], "N27": [10.22, 7.36, 10.27], "N28": [6.91, 11.38, 7.78], "N29": [9.02, 3.53, 5.25], "N30": [5.99, 0.71, 10.44], "N31": [1.25, 2.93, 7.61], "N32": [9.37, 4.76, 0.18], "N33": [6.93, 4.03, 6.92], "N34": [4.03, 9.88, 7.51], "N35": [10.29, 5.86, 4.64], "N36": [5.71, 10.43, 1.79], "N37": [9.92, 0.91, 4.51], "N38": [3.99, 7.01, 7.16], "N39": [10.77, 8.49, 4.27], "N40": [1.44, 8.73, 6.78], "O41": [5.97, 8.06, 5.44], "O42": [4.52, 6.98, 10.51], "O43": [7.49, 5.12, 2.25], "O44": [2.63, 1.54, 3.88], "O45": [8.59, 0.45, 9.8], "O46": [7.48, 9.78, 0.13], "O47": [3.98, 4.35, 7.9], "O48": [4.36, 6.35, 4.48], "O49": [6.58, 3.48, 4.19], "O50": [6.21, 7.43, 2.85], "O51": [7.31, 10.29, 3.91], "O52": [8.21, 5.63, 8.79], "O53": [10.8, 1.52, 9.41], "O54": [7.52, 6.92, 0.5], "O55": [7.28, 5.79, 4.95], "O56": [7.12, 2.6, 1.53], "O57": [4.32, 2.18, 9.01], "O58": [5.87, 4.69, 10.51], "O59": [2.36, 0.46, 9.53], "O60": [0.76, 3.68, 10.27], "O61": [2.21, 8.35, 9.6], "O62": [2.5, 11.21, 5.72], "O63": [3.27, 2.7, 5.91], "O64": [0.99, 5.91, 0.66], "O65": [4.84, 1.06, 6.47], "O66": [6.5, 8.06, 8.6], "O67": [8.31, 7.91, 4.08], "O68": [3.19, 10.23, 2.58], "O69": [10.83, 6.69, 7.71], "O70": [9.93, 1.3, 1.49], "O71": [3.46, 3.32, 0.24], "O72": [1.38, 2.49, 1.76], "O73": [0.21, 10.65, 8.16], "O74": [9.12, 9.87, 2.11], "O75": [4.37, 1.33, 1.89], "O76": [9.16, 8.94, 8.51], "O77": [7.44, 1.4, 5.53], "O78": [3.6, 6.52, 1.88], "O79": [3.47, 8.83, 5.09], "O80": [0.75, 3.29, 4.92], "O81": [4.76, 11.59, 4.2], "O82": [8.56, 10.22, 5.97], "O83": [10.22, 3.71, 2.81], "O84": [2.68, 4.52, 3.42], "O85": [9.56, 3.7, 8.35], "O86": [0.22, 10.55, 10.66], "O87": [1.2, 8.28, 1.44], "O88": [1.98, 7.05, 3.89], "O89": [0.59, 10.74, 3.11], "O90": [9.6, 1.49, 7.09], "Si91": [9.81, 7.2, 3.74], "Si92": [3.15, 6.04, 3.4], "Si93": [1.84, 3.57, 6.14], "Si94": [0.8, 0.15, 9.53], "Si95": [2.78, 9.71, 6.39], "Si96": [9.0, 1.84, 5.51], "Si97": [4.45, 11.24, 2.57], "Si98": [10.89, 7.21, 0.93], "Si99": [6.84, 7.2, 4.36], "Si100": [6.62, 3.7, 2.58], "Si101": [10.59, 2.44, 8.05], "Si102": [8.58, 5.79, 1.21], "Si103": [3.05, 5.69, 7.61], "Si104": [5.96, 10.59, 0.13], "Si105": [7.14, 1.05, 9.25], "Si106": [7.87, 4.06, 8.36], "Si107": [10.3, 4.21, 4.35], "Si108": [3.53, 1.07, 5.26], "Si109": [7.45, 4.24, 5.35], "Ag110": [4.4, 7.53, 5.61]}}, "gap_in_hse06_ev": 4.63, "gap_in_r2scan_ev": 3.72, "levels": [{"charges": "0/−1", "above_valence_edge_in_hse06_ev": 1.29, "below_conduction_edge_in_hse06_ev": 3.34, "above_valence_edge_in_r2scan_ev": 0.89}, {"charges": "−1/−2", "above_valence_edge_in_hse06_ev": 2.88, "below_conduction_edge_in_hse06_ev": 1.75, "above_valence_edge_in_r2scan_ev": 1.99}, {"charges": "−2/−3", "above_valence_edge_in_hse06_ev": 1.43, "below_conduction_edge_in_hse06_ev": 3.21, "above_valence_edge_in_r2scan_ev": 0.93}, {"charges": "−1/−3", "above_valence_edge_in_hse06_ev": 2.15, "below_conduction_edge_in_hse06_ev": 2.48, "above_valence_edge_in_r2scan_ev": 1.46}], "vertical_levels": [{"from_charge": "0", "to_charge": "−1", "above_valence_edge_in_hse06_ev": 2.39, "below_conduction_edge_in_hse06_ev": 2.24}, {"from_charge": "−1", "to_charge": "0", "above_valence_edge_in_hse06_ev": 0.41, "below_conduction_edge_in_hse06_ev": 4.23}, {"from_charge": "−2", "to_charge": "−3", "above_valence_edge_in_hse06_ev": 3.16, "below_conduction_edge_in_hse06_ev": 1.47}, {"from_charge": "−3", "to_charge": "−2", "above_valence_edge_in_hse06_ev": 1.01, "below_conduction_edge_in_hse06_ev": 3.62}], "states_in_hse06": [{"charge": "0", "unpaired_electrons": 1, "carriers": "on or beside the defect", "lowest_of_the_charges_tried_at_fermi_levels": "below 1.29 eV", "formation_energy_in_r2scan_ev": 7.01, "bonds_of_the_added_Ag": "O at 2.07, N at 2.09, O at 2.25, N at 2.33 Å", "new_bonds_between_anions": ["N38–N40 at 1.48 Å"], "atoms_with_most_spin": [{"atom": "Ag110", "spin": 0.35}, {"atom": "N38", "spin": 0.2, "from_the_added_atom_angstrom": 2.1, "bonds": "N at 1.48, Si at 1.76, Ag at 2.09, Hf at 2.25 Å"}, {"atom": "N34", "spin": 0.17, "from_the_added_atom_angstrom": 2.3, "bonds": "Si at 1.71, Hf at 2.13, Hf at 2.28, Ag at 2.33, Hf at 2.90 Å"}], "other_minima": [{"uncorrected_energy_over_this_in_hse06_ev": -0.49, "unpaired_electrons": 1, "carriers": "some trapped elsewhere in the film"}], "unpaired_electrons_tried_in_either_method": [1, 3], "starts": {"HSE06": 4, "r²SCAN": 13}, "largest_force_ev_per_angstrom": 0.043, "relaxed_positions_of_atoms_that_moved_over_0.15_angstrom": {"Hf6": [0.41, 8.38, 8.82], "Hf7": [5.13, 3.07, 7.35], "Hf10": [8.03, 7.37, 9.42], "Hf11": [2.53, 6.84, 0.14], "Hf14": [4.45, 0.06, 8.76], "Hf15": [10.57, 5.23, 9.5], "Hf16": [6.48, 10.9, 5.67], "Hf18": [4.46, 8.27, 9.01], "N23": [1.97, 5.47, 9.31], "N27": [10.27, 7.19, 10.31], "N34": [4.34, 9.77, 7.29], "N38": [3.03, 7.42, 7.49], "N40": [1.97, 8.41, 7.16], "O41": [6.19, 8.58, 5.11], "O44": [2.58, 1.46, 4.11], "O46": [7.47, 9.94, 0.2], "O47": [3.92, 4.62, 7.95], "O48": [4.89, 6.45, 4.36], "O50": [6.24, 7.51, 2.59], "O51": [7.47, 10.53, 3.82], "O52": [8.34, 5.54, 8.7], "O53": [10.89, 1.25, 9.16], "O59": [2.47, 0.21, 9.32], "O60": [0.64, 3.43, 10.23], "O61": [2.19, 8.26, 9.85], "O62": [2.55, 11.45, 6.29], "O64": [0.94, 5.65, 0.82], "O66": [6.32, 7.74, 8.64], "O67": [8.23, 7.94, 3.92], "O68": [3.1, 10.3, 2.4], "O70": [10.11, 1.28, 1.42], "O72": [1.41, 2.66, 1.97], "O73": [0.32, 10.34, 7.96], "O75": [4.34, 1.4, 2.12], "O76": [9.11, 8.93, 8.66], "O79": [2.83, 9.38, 4.9], "O81": [4.67, 11.47, 4.32], "O83": [10.08, 3.73, 2.88], "O84": [3.07, 4.55, 3.71], "O85": [9.54, 3.56, 8.32], "O86": [0.22, 10.38, 10.44], "O87": [1.23, 8.03, 1.5], "O88": [2.26, 7.04, 4.09], "Si92": [3.48, 6.09, 3.57], "Si94": [0.92, -0.08, 9.3], "Si98": [10.88, 7.0, 1.0], "Si99": [6.55, 7.23, 4.23], "Si103": [2.68, 5.72, 7.76], "Si108": [3.55, 1.08, 5.44], "Ag110": [4.62, 7.75, 6.17]}}, {"charge": "−1", "unpaired_electrons": 0, "carriers": "on or beside the defect", "lowest_of_the_charges_tried_at_fermi_levels": "above 1.29 eV and below 2.15 eV", "formation_energy_in_r2scan_ev": 7.9, "correction_included_in_hse06_ev": 0.0, "bonds_of_the_added_Ag": "N at 2.15, O at 2.26, O at 2.27 Å", "new_bonds_between_anions": ["N38–N40 at 1.51 Å"], "other_minima": [{"uncorrected_energy_over_this_in_hse06_ev": -0.11, "unpaired_electrons": 0, "carriers": "some trapped elsewhere in the film"}, {"uncorrected_energy_over_this_in_hse06_ev": 1.14, "unpaired_electrons": 2, "carriers": "some trapped elsewhere in the film"}], "unpaired_electrons_tried_in_either_method": [0, 2], "starts": {"HSE06": 3, "r²SCAN": 25}, "largest_force_ev_per_angstrom": 0.037, "relaxed_positions_of_atoms_that_moved_over_0.15_angstrom": {"Hf6": [0.42, 8.4, 8.79], "Hf7": [5.13, 3.05, 7.34], "Hf11": [2.54, 6.86, 0.1], "Hf13": [0.95, 6.94, 5.76], "Hf14": [4.42, 0.06, 8.77], "Hf15": [10.59, 5.23, 9.51], "Hf16": [6.44, 10.81, 5.69], "N23": [1.97, 5.44, 9.32], "N27": [10.27, 7.2, 10.31], "N34": [4.38, 9.83, 7.31], "N38": [3.01, 7.4, 7.52], "N40": [1.98, 8.44, 7.14], "O41": [6.14, 8.58, 5.1], "O44": [2.6, 1.49, 4.07], "O46": [7.48, 9.94, 0.21], "O47": [3.9, 4.6, 7.96], "O48": [4.93, 6.38, 4.21], "O50": [6.27, 7.53, 2.55], "O51": [7.48, 10.53, 3.83], "O52": [8.34, 5.54, 8.7], "O53": [10.85, 1.26, 9.17], "O55": [7.3, 5.95, 4.91], "O59": [2.45, 0.26, 9.33], "O60": [0.63, 3.42, 10.25], "O61": [2.16, 8.3, 9.85], "O62": [2.54, 11.38, 6.18], "O64": [0.95, 5.67, 0.81], "O66": [6.36, 7.75, 8.61], "O67": [8.26, 7.96, 3.92], "O68": [3.09, 10.33, 2.37], "O70": [10.09, 1.28, 1.43], "O72": [1.4, 2.64, 1.96], "O73": [0.31, 10.37, 7.96], "O75": [4.38, 1.4, 2.09], "O76": [9.12, 8.94, 8.66], "O77": [7.36, 1.28, 5.57], "O79": [2.96, 9.29, 4.86], "O81": [4.67, 11.46, 4.3], "O84": [3.05, 4.54, 3.67], "O86": [0.22, 10.41, 10.45], "O87": [1.24, 8.04, 1.51], "O88": [2.27, 7.01, 4.05], "Si92": [3.49, 6.07, 3.51], "Si94": [0.9, -0.06, 9.31], "Si95": [2.96, 9.76, 6.38], "Si98": [10.89, 7.02, 1.0], "Si99": [6.51, 7.25, 4.21], "Si103": [2.67, 5.72, 7.76], "Si108": [3.55, 1.07, 5.42], "Si109": [7.41, 4.38, 5.3], "Ag110": [4.76, 7.23, 6.29]}}, {"charge": "−2", "unpaired_electrons": 1, "carriers": "on or beside the defect", "formation_energy_in_r2scan_ev": 9.89, "correction_included_in_hse06_ev": 0.24, "bonds_of_the_added_Ag": "N at 1.99, O at 2.10, O at 2.30, N at 2.36 Å", "atoms_with_most_spin": [{"atom": "Ag110", "spin": 0.37}, {"atom": "N38", "spin": 0.24, "from_the_added_atom_angstrom": 2.0, "bonds": "Si at 1.62, Ag at 1.99, Hf at 2.02 Å"}, {"atom": "N34", "spin": 0.19, "from_the_added_atom_angstrom": 2.4, "bonds": "Si at 1.74, Hf at 2.09, Hf at 2.26, Ag at 2.36 Å"}], "other_minima": [{"uncorrected_energy_over_this_in_hse06_ev": -0.36, "unpaired_electrons": 1, "carriers": "some trapped elsewhere in the film"}], "unpaired_electrons_tried_in_either_method": [1], "starts": {"HSE06": 2, "r²SCAN": 23}, "largest_force_ev_per_angstrom": 0.018, "relaxed_positions_of_atoms_that_moved_over_0.15_angstrom": {"Hf10": [8.12, 7.36, 9.42], "Hf16": [6.49, 10.94, 5.6], "Hf19": [2.52, 3.3, 9.41], "N23": [2.08, 5.41, 9.31], "N34": [4.0, 9.77, 7.39], "N38": [3.7, 6.99, 7.63], "O41": [6.15, 8.69, 4.94], "O46": [7.47, 9.9, 0.24], "O47": [3.87, 4.27, 8.01], "O48": [4.89, 6.47, 4.3], "O50": [6.27, 7.48, 2.54], "O51": [7.53, 10.63, 3.79], "O54": [7.56, 6.85, 0.37], "O55": [7.26, 5.96, 4.95], "O60": [0.7, 3.51, 10.28], "O62": [2.43, 11.49, 6.11], "O64": [0.95, 5.73, 0.76], "O67": [8.23, 7.94, 3.91], "O68": [3.07, 10.37, 2.31], "O72": [1.42, 2.67, 1.94], "O75": [4.41, 1.41, 2.02], "O79": [2.95, 9.41, 4.81], "O84": [3.06, 4.57, 3.66], "O87": [1.26, 8.09, 1.45], "O88": [2.27, 7.06, 4.05], "Si92": [3.48, 6.11, 3.52], "Si95": [2.61, 9.83, 6.34], "Si99": [6.51, 7.24, 4.2], "Si103": [2.88, 5.6, 7.77], "Si109": [7.42, 4.39, 5.33], "Ag110": [4.59, 7.89, 6.09]}}, {"charge": "−3", "unpaired_electrons": 0, "carriers": "on or beside the defect", "lowest_of_the_charges_tried_at_fermi_levels": "above 2.15 eV", "formation_energy_in_r2scan_ev": 10.82, "correction_included_in_hse06_ev": 0.6, "bonds_of_the_added_Ag": "N at 2.14, N at 2.25, O at 2.53 Å", "unpaired_electrons_tried_in_either_method": [0, 2], "starts": {"HSE06": 1, "r²SCAN": 16}, "largest_force_ev_per_angstrom": 0.033, "relaxed_positions_of_atoms_that_moved_over_0.15_angstrom": {"Hf13": [1.02, 7.01, 5.78], "Hf16": [6.44, 10.85, 5.61], "Hf19": [2.51, 3.31, 9.39], "Hf20": [7.27, 9.25, 2.39], "N21": [6.98, 2.7, 8.94], "N23": [2.11, 5.43, 9.28], "N33": [6.88, 4.18, 6.88], "N38": [3.82, 6.95, 7.47], "O41": [6.08, 8.66, 5.1], "O47": [3.84, 4.23, 7.98], "O48": [4.7, 6.37, 4.35], "O50": [6.22, 7.48, 2.7], "O51": [7.48, 10.61, 3.82], "O55": [7.18, 6.05, 4.92], "O62": [2.43, 11.42, 5.98], "O67": [8.45, 8.19, 3.89], "O68": [3.08, 10.4, 2.3], "O72": [1.4, 2.6, 1.89], "O75": [4.47, 1.41, 1.99], "O79": [3.04, 9.28, 4.79], "O84": [2.93, 4.53, 3.57], "O87": [1.3, 8.14, 1.42], "O88": [2.16, 7.01, 3.94], "Si92": [3.37, 6.06, 3.47], "Si99": [6.1, 7.23, 4.35], "Si103": [2.93, 5.62, 7.74], "Si109": [7.43, 4.46, 5.29], "Ag110": [5.76, 6.12, 7.11]}}]}